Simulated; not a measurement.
{"material": "amorphous SiO₂/largely crystalline HfO₂ with an oxide layer of 75% Mo and 25% Te", "family": "dipole layers between amorphous silica and largely crystalline hafnia", "design": {"dopant": "Te", "codopant": "Mo", "share": 75}, "added_cations_1e14_per_cm2": {"Mo": 5.44, "Te": 1.81}, "method": "Learned potentials made this structure. NEP89 quenched the two films, and PET-MAD relaxed them, and then, with every mass set to 25 u, melted the middle of the stack at 5000 K, held it at 3200 K for 4.5 ps, cooled it to 1400 K in 9 ps and then to 100 K, and relaxed it. r²SCAN at 500 eV (PAW, Γ point, dipole correction) then relaxed it for up to 12 steps, towards 0.12 eV/Å. Atoms tagged 0 stayed where the potentials put them, and those tagged 2 moved as one body. The undoped stacks' and crystalline oxides' values were calculated beforehand in the DFT code, with the same PAW files. A threshold shift is the vacuum step of a blank, which is the same stack with a layer of HfO₂, less this stack's.", "check_against_measurements": "This method missed its check: for six elements, differences between mean shifts were 0.32 V off, where 0.25 was allowed and predicting no change gives 0.44. That supports a large change's direction, and not its size. The other quantities are unchecked. No measured shift was compared for Mo. No measured shift was compared for Te.", "limits": "There is no silicon channel, gate metal or fixed charge, and the layer was put at the interface by hand. The potentials have no explicit long-range electrostatics. PET-MAD's energies favour large dipoles more than r²SCAN's do, so it probably exaggerates differences between layers. The slab's free faces can set its gap. The melt's height is fixed by an assumed volume for each oxide, which the added thickness mostly repeats.", "note": "This is one small glass. Its step scatters from glass to glass by 0.6 to 1.2 V, depending on the layer, so only the mean of many is a prediction. A state's shares are as the DFT code divides it among the atoms, and another division would give other shares.", "zero_of_the_shifts": "The blank only adds HfO₂ to HfO₂, which should shift nothing, yet its vacuum step lies 0.26 ± 0.05 V from that of the stack with no layer, for an unknown cause. So the zero of these shifts is unsure by about that much, and those from the blank were mostly more negative than the measured ones.", "threshold_shift_of_all_cells_V": {"mean": -0.479, "standard_error": 0.072, "cells": 123, "mean_from_the_stack_with_no_layer": -0.195}, "r2SCAN": {"vacuum_step_hafnia_less_silica_eV": -0.06, "slab_gap_eV": 1.344, "highest_filled_state_shares": {"Si": 0.0, "O": 0.96, "Hf": 0.04, "Te": 0.0, "Mo": 0.0}, "lowest_empty_state_shares": {"Si": 0.03, "O": 0.41, "Hf": 0.0, "Te": 0.52, "Mo": 0.04}, "threshold_shift_V": -1.735, "largest_force_left_eV_per_angstrom": 0.103, "dopants": {"Mo": {"effective_coordination_number": 4.05, "oxygen_bond_angstrom": 1.788, "share_of_its_oxygens_on_Si": 0.12, "share_of_its_oxygens_on_Hf": 0.6}, "Te": {"effective_coordination_number": 3.0, "oxygen_bond_angstrom": 1.886, "share_of_its_oxygens_on_Si": 0.5, "share_of_its_oxygens_on_Hf": 0.33}}, "Si_O_Si_bridges": 44, "oxygens_on_one_Si": 8, "O_O_bonds": 0}, "structure_from_the_learned_potentials": {"cell_angstrom": [10.5, 10.5, 31.0], "elements": "Si O O Si O O Si O O O O O O O O O O O Si Si O Si O O O O Si Si O O Si O O Si Si O Si O Si Si O O O O Si Si O O O O O O O Si Si O O O Si Si Si O O Si O O O Si O O O Si O O O O Hf O O O O Hf O O O O Hf O O O O O O Hf O Hf O O Hf O O O O Hf Hf Hf Hf Hf O Hf Hf Hf Hf O Hf Hf Hf O Hf O O O O Hf O Hf O O O O O O O O O O Hf O O Hf O Hf O O O O O Te O Mo Mo O O O O O Mo Te O O Mo Mo O O Mo O O O O O O O O O", "tags": "001001101000110110010000100110111011001001111000011011011100100101110101111211211112112222121222212212221121211121221122111221112212122211222112111111111111111111111111111111", "positions_angstrom": [[9.808, 4.388, 6.247], [6.827, 3.411, 8.041], [9.41, 7.124, 12.877], [0.954, 9.727, 6.694], [6.502, 7.398, 5.698], [5.007, 6.971, 10.081], [2.932, 4.457, 9.295], [2.878, 5.903, 8.603], [8.663, 7.456, 10.083], [0.759, 0.532, 5.709], [5.803, 4.938, 6.25], [9.678, 7.114, 7.702], [9.596, 5.093, 14.512], [4.207, 1.166, 11.701], [9.866, 4.404, 7.862], [2.867, 8.274, 9.422], [9.506, 1.326, 12.134], [4.779, 7.23, 7.536], [6.358, 0.833, 6.682], [8.549, 0.279, 11.358], [8.28, 4.0, 5.853], [10.03, 7.358, 6.139], [0.396, 3.266, 5.754], [7.738, 0.859, 7.581], [6.125, 3.998, 10.586], [0.888, 8.255, 6.013], [6.811, 3.658, 6.444], [9.565, 7.881, 11.433], [2.051, 10.054, 11.286], [4.859, 0.7, 7.399], [0.128, 4.14, 9.275], [3.392, 7.976, 11.894], [6.01, 7.614, 12.421], [3.263, 0.778, 7.833], [5.754, 3.133, 9.229], [3.043, 4.742, 10.886], [3.914, 7.117, 8.879], [10.159, 9.804, 7.716], [5.565, 0.586, 10.957], [6.037, 6.415, 6.894], [4.265, 3.652, 8.86], [0.069, 3.681, 12.53], [5.833, 1.578, 9.697], [1.628, 3.635, 8.862], [4.917, 8.031, 11.303], [0.844, 1.93, 6.559], [7.196, 6.24, 8.052], [6.655, 10.052, 5.701], [10.175, 5.834, 5.573], [1.554, 2.011, 11.283], [7.403, 6.695, 14.467], [2.39, 1.992, 7.122], [0.655, 7.958, 11.036], [2.73, 0.963, 10.958], [7.415, 8.677, 6.096], [8.923, 9.316, 11.848], [9.856, 2.941, 10.099], [3.152, 0.975, 9.411], [9.21, 0.554, 8.228], [8.287, 7.394, 8.471], [10.483, 2.44, 11.511], [6.299, 2.237, 5.838], [8.869, 8.301, 5.451], [2.173, 8.498, 10.895], [10.222, 1.77, 7.759], [8.229, 0.12, 17.06], [7.588, 5.229, 12.306], [6.601, 6.313, 13.147], [7.6, 8.695, 7.738], [8.89, 0.358, 9.787], [2.43, 9.941, 7.362], [9.076, 6.606, 14.436], [2.615, 0.362, 21.819], [8.356, 3.48, 20.826], [0.612, 5.006, 19.304], [6.206, 9.016, 25.537], [9.816, 6.593, 17.746], [9.604, 0.438, 21.937], [2.708, 9.019, 25.539], [3.805, 6.737, 16.926], [5.86, 5.487, 19.639], [10.176, 3.76, 15.831], [9.639, 5.434, 21.937], [4.452, 6.614, 23.535], [3.486, 7.807, 20.027], [2.574, 3.733, 13.142], [4.451, 2.616, 25.111], [9.704, 6.578, 25.496], [0.954, 9.338, 23.726], [2.704, 3.764, 25.549], [0.458, 5.23, 10.438], [6.202, 1.323, 25.482], [5.309, 9.506, 10.708], [2.705, 10.453, 24.006], [0.947, 1.368, 23.526], [6.206, 10.454, 24.009], [4.45, 1.363, 23.525], [3.621, 2.687, 20.315], [9.706, 10.458, 24.012], [9.706, 9.021, 25.544], [9.663, 1.494, 19.698], [4.455, 9.336, 23.72], [7.955, 1.367, 23.53], [4.456, 7.87, 25.116], [4.544, 6.621, 18.743], [4.482, 1.149, 21.383], [0.952, 2.616, 25.116], [9.349, 3.697, 19.043], [6.199, 3.764, 25.539], [0.994, 5.161, 21.309], [7.89, 1.603, 21.344], [9.501, 10.217, 18.583], [7.957, 7.87, 25.116], [1.027, 7.233, 20.844], [6.203, 5.204, 24.015], [2.703, 5.205, 24.022], [4.668, 4.335, 20.929], [9.546, 7.319, 15.822], [0.955, 7.872, 25.121], [9.702, 1.325, 25.487], [1.229, 7.462, 18.196], [3.368, 5.071, 19.297], [4.76, 10.124, 20.032], [9.704, 5.208, 24.022], [7.958, 6.616, 23.534], [7.801, 5.911, 21.159], [5.978, 8.238, 18.696], [6.314, 0.11, 21.867], [7.955, 4.09, 23.729], [7.959, 9.339, 23.724], [0.857, 9.837, 19.886], [2.705, 6.577, 25.492], [3.205, 3.36, 17.057], [2.7, 1.322, 25.477], [0.954, 4.091, 23.734], [6.208, 6.574, 25.487], [2.114, 3.481, 18.824], [0.431, 10.353, 17.109], [4.45, 4.087, 23.724], [7.953, 2.618, 25.116], [9.702, 3.767, 25.548], [0.822, 1.145, 21.223], [2.909, 5.05, 21.887], [0.95, 6.619, 23.538], [7.644, 10.462, 19.723], [8.551, 2.528, 15.431], [5.361, 5.173, 13.244], [6.375, 3.75, 12.433], [1.533, 6.174, 13.089], [3.064, 3.254, 15.244], [6.348, 9.252, 20.103], [5.933, 2.579, 21.267], [0.369, 3.002, 17.72], [9.082, 4.757, 17.214], [6.996, 0.681, 11.75], [2.936, 9.336, 17.997], [2.148, 0.292, 17.434], [2.367, 6.568, 15.713], [6.952, 7.909, 21.122], [1.072, 5.471, 16.543], [1.598, 4.764, 12.137], [1.78, 8.261, 19.661], [4.414, 2.553, 14.486], [5.905, 1.508, 16.311], [7.524, 1.731, 16.705], [1.314, 2.778, 15.071], [1.003, 3.114, 20.823], [6.203, 5.135, 21.996], [8.667, 5.765, 19.378], [2.929, 0.904, 16.034], [9.23, 8.302, 18.642], [7.654, 2.706, 18.184], [3.331, 5.114, 15.007], [2.135, 1.386, 18.861]]}, "structure_after_r2SCAN": {"cell_angstrom": [10.5, 10.5, 31.0], "elements": "Si O O Si O O Si O O O O O O O O O O O Si Si O Si O O O O Si Si O O Si O O Si Si O Si O Si Si O O O O Si Si O O O O O O O Si Si O O O Si Si Si O O Si O O O Si O O O Si O O O O Hf O O O O Hf O O O O Hf O O O O O O Hf O Hf O O Hf O O O O Hf Hf Hf Hf Hf O Hf Hf Hf Hf O Hf Hf Hf O Hf O O O O Hf O Hf O O O O O O O O O O Hf O O Hf O Hf O O O O O Te O Mo Mo O O O O O Mo Te O O Mo Mo O O Mo O O O O O O O O O", "tags": "001001101000110110010000100110111011001001111000011011011100100101110101111211211112112222121222212212221121211121221122111221112212122211222112111111111111111111111111111111", "positions_angstrom": [[9.808, 4.388, 6.247], [6.827, 3.411, 8.041], [9.493, 7.243, 12.85], [0.954, 9.727, 6.694], [6.502, 7.398, 5.698], [5.009, 6.985, 10.081], [2.933, 4.459, 9.294], [2.878, 5.903, 8.603], [8.661, 7.488, 10.07], [0.759, 0.532, 5.709], [5.803, 4.938, 6.25], [9.678, 7.114, 7.702], [9.738, 5.274, 14.459], [4.194, 1.18, 11.694], [9.866, 4.404, 7.862], [2.882, 8.29, 9.4], [9.476, 1.381, 12.136], [4.779, 7.23, 7.536], [6.358, 0.833, 6.682], [8.535, 0.327, 11.352], [8.28, 4.0, 5.853], [10.03, 7.358, 6.139], [0.396, 3.266, 5.754], [7.738, 0.859, 7.581], [6.147, 4.009, 10.605], [0.888, 8.255, 6.013], [6.811, 3.658, 6.444], [9.587, 7.943, 11.394], [2.041, 10.081, 11.264], [4.859, 0.7, 7.399], [0.131, 4.153, 9.271], [3.402, 8.02, 11.873], [6.024, 7.667, 12.414], [3.263, 0.778, 7.833], [5.759, 3.154, 9.245], [3.045, 4.766, 10.869], [3.914, 7.117, 8.879], [10.159, 9.804, 7.716], [5.554, 0.611, 10.957], [6.037, 6.415, 6.894], [4.265, 3.652, 8.86], [0.061, 3.727, 12.516], [5.823, 1.596, 9.691], [1.628, 3.635, 8.862], [4.928, 8.062, 11.293], [0.844, 1.93, 6.559], [7.196, 6.24, 8.052], [6.655, 10.052, 5.701], [10.175, 5.834, 5.573], [1.544, 2.033, 11.289], [7.511, 6.806, 14.428], [2.39, 1.992, 7.122], [0.661, 8.007, 10.952], [2.725, 0.989, 10.956], [7.415, 8.677, 6.096], [8.923, 9.365, 11.809], [9.855, 2.969, 10.102], [3.142, 0.994, 9.405], [9.21, 0.554, 8.228], [8.287, 7.394, 8.471], [10.478, 2.473, 11.519], [6.299, 2.237, 5.838], [8.869, 8.301, 5.451], [2.185, 8.53, 10.868], [10.222, 1.77, 7.759], [8.282, 0.376, 16.949], [7.708, 5.388, 12.19], [6.713, 6.402, 13.115], [7.6, 8.695, 7.738], [8.887, 0.404, 9.783], [2.43, 9.941, 7.362], [9.188, 6.774, 14.423], [2.577, 0.748, 21.679], [8.37, 3.757, 20.741], [0.621, 5.443, 19.152], [6.164, 9.391, 25.396], [9.932, 6.821, 17.758], [9.574, 0.778, 21.795], [2.665, 9.394, 25.398], [3.945, 6.982, 16.716], [5.877, 5.95, 19.543], [10.268, 3.962, 15.808], [9.596, 5.807, 21.787], [4.41, 6.988, 23.393], [3.531, 8.168, 19.933], [2.584, 3.788, 13.104], [4.408, 2.991, 24.969], [9.662, 6.952, 25.354], [0.912, 9.713, 23.584], [2.662, 4.139, 25.407], [0.459, 5.261, 10.406], [6.159, 1.698, 25.34], [5.312, 9.532, 10.682], [2.662, 10.828, 23.864], [0.904, 1.743, 23.384], [6.164, 10.829, 23.867], [4.408, 1.738, 23.384], [3.54, 3.097, 20.241], [9.663, 10.832, 23.87], [9.664, 9.396, 25.402], [9.723, 1.787, 19.558], [4.413, 9.711, 23.578], [7.912, 1.742, 23.388], [4.414, 8.245, 24.974], [4.578, 7.032, 18.591], [4.436, 1.521, 21.237], [0.909, 2.99, 24.974], [9.434, 3.966, 19.017], [6.157, 4.139, 25.397], [0.952, 5.586, 21.172], [7.839, 1.93, 21.235], [9.572, 10.512, 18.469], [7.915, 8.245, 24.975], [1.03, 7.637, 20.691], [6.16, 5.579, 23.873], [2.661, 5.58, 23.88], [4.64, 4.739, 20.806], [9.687, 7.515, 15.767], [0.913, 8.247, 24.979], [9.66, 1.7, 25.345], [1.367, 7.766, 18.059], [3.421, 5.446, 19.127], [4.751, 10.571, 19.834], [9.662, 5.582, 23.881], [7.915, 6.991, 23.392], [7.752, 6.319, 21.023], [5.978, 8.655, 18.539], [6.266, 0.458, 21.723], [7.913, 4.465, 23.587], [7.916, 9.714, 23.582], [0.939, 10.234, 19.742], [2.662, 6.952, 25.35], [3.363, 3.62, 16.951], [2.658, 1.697, 25.335], [0.911, 4.466, 23.592], [6.165, 6.949, 25.345], [2.2, 3.843, 18.691], [0.502, 10.724, 16.992], [4.407, 4.462, 23.582], [7.91, 2.993, 24.974], [9.659, 4.142, 25.406], [0.778, 1.529, 21.113], [2.862, 5.429, 21.73], [0.908, 6.993, 23.396], [7.665, 10.796, 19.582], [8.615, 2.786, 15.364], [5.561, 5.18, 13.262], [6.619, 3.841, 12.415], [1.57, 6.252, 13.011], [3.171, 3.412, 15.163], [6.322, 9.652, 19.971], [5.894, 2.932, 21.086], [0.462, 3.281, 17.678], [9.191, 5.009, 17.155], [6.985, 0.711, 11.746], [3.01, 9.62, 17.824], [2.248, 0.594, 17.261], [2.459, 6.743, 15.596], [6.912, 8.292, 20.979], [1.245, 5.655, 16.525], [1.596, 4.811, 12.115], [1.84, 8.633, 19.512], [4.54, 2.783, 14.358], [5.96, 1.799, 16.217], [7.579, 1.995, 16.635], [1.396, 2.975, 15.061], [0.895, 3.513, 20.582], [6.194, 5.472, 21.855], [8.663, 6.063, 19.272], [3.043, 1.167, 15.834], [9.39, 8.598, 18.592], [7.728, 2.977, 18.106], [3.384, 5.287, 14.861], [2.339, 1.73, 18.619]]}, "run_times": ["melt and quench of 2 cells with the learned potential PET-MAD, 64 runs (174 atoms): 2,649 to 7,517 s each on 4 vCPUs (AMD EPYC, Intel Xeon).", "r²SCAN relaxation, 128 runs (174 atoms): 119 to 996 s each on 16 vCPUs (AMD EPYC, Intel Xeon).", "HSE06 single point, 4 runs (174 atoms): 611 to 1,104 s each on 16 vCPUs (AMD EPYC, Intel Xeon)."]}